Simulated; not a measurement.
{"series": "recombinative desorption, as the site changes (reaction: H* + H* → H₂(g); crystal: Si; face: (001)-2×1 with rebonded SB steps; cover of the other sites: H; site's atoms: Ge and Ge)", "what_changes": "the site", "about": "These values are gathered from the members' own records, and the series may have further members that aren't given here. A pair of members is compared in the methods that have both. The methods disagree on it if two put it in opposite orders, each by more than any stated margin, and it's otherwise too close to tell if one is within that margin. Signs are counted likewise. A percentage is null where the mean size is within the margin. Agreement between methods doesn't show that they're right.", "quantities": [{"quantity": "the barrier from the lowest earlier minimum on the surface to the saddle, in eV", "methods_and_checks": [{"for": ["at the two atoms of the upper terrace's last dimer (Ge–H and Ge–H)"], "about": "Plane-wave PAW DFT on slabs in the DFT code, with no zero-point terms. A learned potential proposed the structures, r²SCAN+rVV10 converged them, and any other method is a single point on those. This sort of step missed our check against measurements. Against 6 measured barriers to the desorption of H₂ from Si, Ge and diamond, and of HCl and HBr from Ge, with zero-point terms added and the lowest of our mechanisms for each, r²SCAN+rVV10 was off by 0.33 eV on average (15% of their mean size), and too high in 4. On the same structures the error was 0.34 eV (15%) in HSE06-D3(BJ), 0.43 eV (19%) in rev-vdW-DF2, 0.49 eV (21%) in RPBE. Of 8 differences over 0.3 eV between those cases, r²SCAN+rVV10 had the right sign in 8, and was off by 0.63 eV (39%) on average. Most of the references rest on desorption peaks with an assumed prefactor, and are uncertain by about 15%. The largest misses, on diamond, are each for one mechanism. RPBE has no dispersion term, so can put a state that dispersion binds, as it does a large adsorbed molecule, far too high. The methods' agreement is therefore also counted without it. A value “on a cluster” is a hybrid's on the slab, corrected to the named method on a cluster that is cut from it, and so isn't independent of that hybrid's."}, {"for": ["at two neighbouring rebonded atoms at a step's foot (Ge–H and Ge–H)"], "about": "Plane-wave PAW DFT on slabs in the DFT code, with no zero-point terms. A learned potential proposed the structures, r²SCAN+rVV10 converged them, and any other method is a single point on those. This sort of step missed our check against measurements. Against 6 measured barriers to the desorption of H₂ from Si, Ge and diamond, and of HCl and HBr from Ge, with zero-point terms added and the lowest of our mechanisms for each, r²SCAN+rVV10 was off by 0.33 eV on average (15% of their mean size), and too high in 4. On the same structures the error was 0.34 eV (15%) in HSE06-D3(BJ), 0.43 eV (19%) in rev-vdW-DF2, 0.49 eV (21%) in RPBE. Of 8 differences over 0.3 eV between those cases, r²SCAN+rVV10 had the right sign in 8, and was off by 0.63 eV (39%) on average. Most of the references rest on desorption peaks with an assumed prefactor, and are uncertain by about 15%. The largest misses, on diamond, are each for one mechanism. RPBE has no dispersion term, so can put a state that dispersion binds, as it does a large adsorbed molecule, far too high. The methods' agreement is therefore also counted without it."}], "members": [{"member": "at the two atoms of the upper terrace's last dimer (Ge–H and Ge–H)", "r²SCAN+rVV10": 2.08, "CCSD(T) on a cluster": 2.34, "HSE06-D3(BJ)": 2.12, "rev-vdW-DF2": 1.79, "RPBE": 1.83, "ωB97M-V on a cluster": 2.44}, {"member": "at two neighbouring rebonded atoms at a step's foot (Ge–H and Ge–H)", "r²SCAN+rVV10": 1.66, "HSE06-D3(BJ)": 1.68, "rev-vdW-DF2": 1.32, "RPBE": 1.36}], "agreement": {"margin": 0.03, "all methods but CCSD(T) on a cluster and RPBE and ωB97M-V on a cluster": {"on_each_member's_sign": {"agree": 2, "disagree": 0}, "on_each_pair's_order": {"agree": 1, "disagree": 0}}, "all methods": {"on_each_member's_sign": {"agree": 2, "disagree": 0}, "on_each_pair's_order": {"agree": 1, "disagree": 0}}, "HSE06-D3(BJ) against r²SCAN+rVV10": {"on_each_member's_sign": {"agree": 2, "disagree": 0}, "on_each_pair's_order": {"agree": 1, "disagree": 0}, "mean_difference": 0.03, "mean_absolute_difference_as_percent_of_the_mean_size": 1.6, "mean_absolute_difference_in_changes_between_members_as_percent_of_their_mean_size": 4.8}, "rev-vdW-DF2 against r²SCAN+rVV10": {"on_each_member's_sign": {"agree": 2, "disagree": 0}, "on_each_pair's_order": {"agree": 1, "disagree": 0}, "mean_difference": -0.315, "mean_absolute_difference_as_percent_of_the_mean_size": 16.8, "mean_absolute_difference_in_changes_between_members_as_percent_of_their_mean_size": 11.9}, "RPBE against r²SCAN+rVV10": {"on_each_member's_sign": {"agree": 2, "disagree": 0}, "on_each_pair's_order": {"agree": 1, "disagree": 0}, "mean_difference": -0.275, "mean_absolute_difference_as_percent_of_the_mean_size": 14.7, "mean_absolute_difference_in_changes_between_members_as_percent_of_their_mean_size": 11.9}}}, {"quantity": "the largest rise on the whole way from the reactants to the products, any desorption included, in eV", "methods_and_checks": [{"for": ["at the two atoms of the upper terrace's last dimer (Ge–H and Ge–H)"], "about": "Plane-wave PAW DFT on slabs in the DFT code, with no zero-point terms. A learned potential proposed the structures, r²SCAN+rVV10 converged them, and any other method is a single point on those. This sort of step missed our check against measurements. Against 6 measured barriers to the desorption of H₂ from Si, Ge and diamond, and of HCl and HBr from Ge, with zero-point terms added and the lowest of our mechanisms for each, r²SCAN+rVV10 was off by 0.33 eV on average (15% of their mean size), and too high in 4. On the same structures the error was 0.34 eV (15%) in HSE06-D3(BJ), 0.43 eV (19%) in rev-vdW-DF2, 0.49 eV (21%) in RPBE. Of 8 differences over 0.3 eV between those cases, r²SCAN+rVV10 had the right sign in 8, and was off by 0.63 eV (39%) on average. Most of the references rest on desorption peaks with an assumed prefactor, and are uncertain by about 15%. The largest misses, on diamond, are each for one mechanism. RPBE has no dispersion term, so can put a state that dispersion binds, as it does a large adsorbed molecule, far too high. The methods' agreement is therefore also counted without it. A value “on a cluster” is a hybrid's on the slab, corrected to the named method on a cluster that is cut from it, and so isn't independent of that hybrid's."}, {"for": ["at two neighbouring rebonded atoms at a step's foot (Ge–H and Ge–H)"], "about": "Plane-wave PAW DFT on slabs in the DFT code, with no zero-point terms. A learned potential proposed the structures, r²SCAN+rVV10 converged them, and any other method is a single point on those. This sort of step missed our check against measurements. Against 6 measured barriers to the desorption of H₂ from Si, Ge and diamond, and of HCl and HBr from Ge, with zero-point terms added and the lowest of our mechanisms for each, r²SCAN+rVV10 was off by 0.33 eV on average (15% of their mean size), and too high in 4. On the same structures the error was 0.34 eV (15%) in HSE06-D3(BJ), 0.43 eV (19%) in rev-vdW-DF2, 0.49 eV (21%) in RPBE. Of 8 differences over 0.3 eV between those cases, r²SCAN+rVV10 had the right sign in 8, and was off by 0.63 eV (39%) on average. Most of the references rest on desorption peaks with an assumed prefactor, and are uncertain by about 15%. The largest misses, on diamond, are each for one mechanism. RPBE has no dispersion term, so can put a state that dispersion binds, as it does a large adsorbed molecule, far too high. The methods' agreement is therefore also counted without it."}], "members": [{"member": "at the two atoms of the upper terrace's last dimer (Ge–H and Ge–H)", "r²SCAN+rVV10": 2.08, "CCSD(T) on a cluster": 2.34, "HSE06-D3(BJ)": 2.12, "rev-vdW-DF2": 1.79, "RPBE": 1.83, "ωB97M-V on a cluster": 2.44}, {"member": "at two neighbouring rebonded atoms at a step's foot (Ge–H and Ge–H)", "r²SCAN+rVV10": 1.69, "HSE06-D3(BJ)": 1.74, "rev-vdW-DF2": 1.5, "RPBE": 1.37}], "agreement": {"margin": 0.03, "all methods but CCSD(T) on a cluster and RPBE and ωB97M-V on a cluster": {"on_each_member's_sign": {"agree": 2, "disagree": 0}, "on_each_pair's_order": {"agree": 1, "disagree": 0}}, "all methods": {"on_each_member's_sign": {"agree": 2, "disagree": 0}, "on_each_pair's_order": {"agree": 1, "disagree": 0}}, "HSE06-D3(BJ) against r²SCAN+rVV10": {"on_each_member's_sign": {"agree": 2, "disagree": 0}, "on_each_pair's_order": {"agree": 1, "disagree": 0}, "mean_difference": 0.045, "mean_absolute_difference_as_percent_of_the_mean_size": 2.4, "mean_absolute_difference_in_changes_between_members_as_percent_of_their_mean_size": 2.6}, "rev-vdW-DF2 against r²SCAN+rVV10": {"on_each_member's_sign": {"agree": 2, "disagree": 0}, "on_each_pair's_order": {"agree": 1, "disagree": 0}, "mean_difference": -0.24, "mean_absolute_difference_as_percent_of_the_mean_size": 12.7, "mean_absolute_difference_in_changes_between_members_as_percent_of_their_mean_size": 25.6}, "RPBE against r²SCAN+rVV10": {"on_each_member's_sign": {"agree": 2, "disagree": 0}, "on_each_pair's_order": {"agree": 1, "disagree": 0}, "mean_difference": -0.285, "mean_absolute_difference_as_percent_of_the_mean_size": 15.1, "mean_absolute_difference_in_changes_between_members_as_percent_of_their_mean_size": 17.9}}}, {"quantity": "the reaction energy, in eV", "methods_and_checks": [{"for": ["at the two atoms of the upper terrace's last dimer (Ge–H and Ge–H)"], "about": "Plane-wave PAW DFT on slabs in the DFT code, with no zero-point terms. A learned potential proposed the structures, r²SCAN+rVV10 converged them, and any other method is a single point on those. This sort of step missed our check against measurements. Against 6 measured barriers to the desorption of H₂ from Si, Ge and diamond, and of HCl and HBr from Ge, with zero-point terms added and the lowest of our mechanisms for each, r²SCAN+rVV10 was off by 0.33 eV on average (15% of their mean size), and too high in 4. On the same structures the error was 0.34 eV (15%) in HSE06-D3(BJ), 0.43 eV (19%) in rev-vdW-DF2, 0.49 eV (21%) in RPBE. Of 8 differences over 0.3 eV between those cases, r²SCAN+rVV10 had the right sign in 8, and was off by 0.63 eV (39%) on average. Most of the references rest on desorption peaks with an assumed prefactor, and are uncertain by about 15%. The largest misses, on diamond, are each for one mechanism. RPBE has no dispersion term, so can put a state that dispersion binds, as it does a large adsorbed molecule, far too high. The methods' agreement is therefore also counted without it. A value “on a cluster” is a hybrid's on the slab, corrected to the named method on a cluster that is cut from it, and so isn't independent of that hybrid's."}, {"for": ["at two neighbouring rebonded atoms at a step's foot (Ge–H and Ge–H)"], "about": "Plane-wave PAW DFT on slabs in the DFT code, with no zero-point terms. A learned potential proposed the structures, r²SCAN+rVV10 converged them, and any other method is a single point on those. This sort of step missed our check against measurements. Against 6 measured barriers to the desorption of H₂ from Si, Ge and diamond, and of HCl and HBr from Ge, with zero-point terms added and the lowest of our mechanisms for each, r²SCAN+rVV10 was off by 0.33 eV on average (15% of their mean size), and too high in 4. On the same structures the error was 0.34 eV (15%) in HSE06-D3(BJ), 0.43 eV (19%) in rev-vdW-DF2, 0.49 eV (21%) in RPBE. Of 8 differences over 0.3 eV between those cases, r²SCAN+rVV10 had the right sign in 8, and was off by 0.63 eV (39%) on average. Most of the references rest on desorption peaks with an assumed prefactor, and are uncertain by about 15%. The largest misses, on diamond, are each for one mechanism. RPBE has no dispersion term, so can put a state that dispersion binds, as it does a large adsorbed molecule, far too high. The methods' agreement is therefore also counted without it."}], "members": [{"member": "at the two atoms of the upper terrace's last dimer (Ge–H and Ge–H)", "r²SCAN+rVV10": 1.48, "CCSD(T) on a cluster": 1.46, "HSE06-D3(BJ)": 1.48, "rev-vdW-DF2": 1.11, "RPBE": 1.0, "ωB97M-V on a cluster": 1.61}, {"member": "at two neighbouring rebonded atoms at a step's foot (Ge–H and Ge–H)", "r²SCAN+rVV10": 1.69, "HSE06-D3(BJ)": 1.74, "rev-vdW-DF2": 1.5, "RPBE": 1.35}], "agreement": {"margin": 0.03, "all methods but CCSD(T) on a cluster and RPBE and ωB97M-V on a cluster": {"on_each_member's_sign": {"agree": 2, "disagree": 0}, "on_each_pair's_order": {"agree": 1, "disagree": 0}}, "all methods": {"on_each_member's_sign": {"agree": 2, "disagree": 0}, "on_each_pair's_order": {"agree": 1, "disagree": 0}}, "HSE06-D3(BJ) against r²SCAN+rVV10": {"on_each_member's_sign": {"agree": 2, "disagree": 0}, "on_each_pair's_order": {"agree": 1, "disagree": 0}, "mean_difference": 0.025, "mean_absolute_difference_as_percent_of_the_mean_size": 1.6, "mean_absolute_difference_in_changes_between_members_as_percent_of_their_mean_size": 23.8}, "rev-vdW-DF2 against r²SCAN+rVV10": {"on_each_member's_sign": {"agree": 2, "disagree": 0}, "on_each_pair's_order": {"agree": 1, "disagree": 0}, "mean_difference": -0.28, "mean_absolute_difference_as_percent_of_the_mean_size": 17.7, "mean_absolute_difference_in_changes_between_members_as_percent_of_their_mean_size": 85.7}, "RPBE against r²SCAN+rVV10": {"on_each_member's_sign": {"agree": 2, "disagree": 0}, "on_each_pair's_order": {"agree": 1, "disagree": 0}, "mean_difference": -0.41, "mean_absolute_difference_as_percent_of_the_mean_size": 25.9, "mean_absolute_difference_in_changes_between_members_as_percent_of_their_mean_size": 66.7}}}]}